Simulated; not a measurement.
{"formula": "CsPb2InCl8", "space_group": "P-1", "property": "Bader charges", "method": {"name": "r²SCAN+rVV10, with Bader's analysis of the density", "program": "our DFT code", "known_error": "In our tests on over 100 crystals, our DFT code's and VASP's mean charges of an element differed by 0.01 e in the median, and by about 0.3 e at most, in perchlorates, where our DFT code's match a calculation with all the electrons."}, "notes": ["A Bader charge is not an oxidation state: in a salt it's usually smaller, and in an alloy it also counts how the atoms share the space.", "Our own script averages the atoms' charges, and gives any maximum of the density on a bond between two like atoms of a non-metal or metalloid to those atoms.", "The values leave out spin–orbit coupling.", "The remaining notes are on the crystal's structure and ground state.", "Without spin–orbit coupling, the gap in r²SCAN+rVV10 of a halide of Tl or Pb is typically about 10% too narrow.", "With spin–orbit coupling a gap in r²SCAN+rVV10 is usually too narrow, so it needn't be nearer the real one than the gap without."], "values": {"mean_charges_e": {"Cs": 0.88, "Pb": 1.35, "In": 1.73, "Cl": -0.66}, "mean_basin_volumes_Å3": {"Cs": 36.7, "Pb": 24.7, "In": 13.4, "Cl": 30.3}}, "structure": {"cell": {"a": 6.484, "b": 6.702, "c": 8.591, "alpha": 86.9, "beta": 69.08, "gamma": 78.95}, "sites": [["Cs", "1a", 0, 0, 0], ["Pb", "2i", 0.3459, 0.4731, 0.2713], ["In", "1f", 0.5, 0, 0.5], ["Cl", "2i", 0.1395, 0.2575, 0.6233], ["Cl", "2i", 0.2648, 0.4613, 0.9738], ["Cl", "2i", 0.2844, 0.7211, 0.5994], ["Cl", "2i", 0.4172, 0.0371, 0.2282]], "relaxed_in": "r²SCAN+rVV10", "starting_structure": "a calculated one from the Alexandria database"}, "ground_state": {"method": "r²SCAN+rVV10", "program": "our DFT code", "energy_above_hull_meV_per_atom": 46, "magnetic_order": "none"}, "run_times": {"this_property": ["Our DFT code, r²SCAN+rVV10 single point with Bader charges (12 atoms, 144 k-points): 28 s on 16 vCPUs (Intel Xeon)."]}}